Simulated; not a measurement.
{"formula": "CoCl2·H2O", "space_group": "Pna2_1", "property": "a calculation that gave no result", "of": {"calculation": "magnetocrystalline anisotropy", "settings": {"functional": "r2SCAN", "self-consistent": false}}, "method": {"name": "magnetocrystalline anisotropy, for the crystal as relaxed in r²SCAN+U+rVV10 (U = 2.3 eV on Co)", "program": "dft"}, "notes": ["The remaining notes are on the crystal's structure and ground state.", "In our tests on five chlorides and bromides, the gap in r²SCAN with a U was up to 1.5 eV too narrow.", "r²SCAN+U+rVV10 can choose the wrong magnetic order, or give one to a crystal that really has none.", "With a U, an order of the d orbitals can distort a crystal far more than it really does."], "structure": {"cell": {"a": 8.766, "b": 11.14, "c": 3.503}, "sites": [["Co", "4a", 0.179, 0.0206, 0], ["O", "4a", 0.1646, 0.6513, 0.4928], ["H", "4a", 0.0549, 0.6402, 0.5158], ["H", "4a", 0.1899, 0.7362, 0.5119], ["Cl", "4a", 0.0316, 0.1281, 0.4977], ["Cl", "4a", 0.1892, 0.4101, 0.0025]], "relaxed_in": "r²SCAN+U+rVV10 (U = 2.3 eV on Co)", "starting_structure": "a measured one from the Crystallography Open Database"}, "ground_state": {"method": "r²SCAN+U+rVV10", "program": "dft", "energy_above_hull_meV_per_atom": 0, "magnetic_order": "antiferromagnetic"}, "notes_on_the_results": {"notes": ["The anisotropy is not settled, since the spins' response to spin–orbit coupling comes out unstable. An unstable response may be the method's fault, or the calculated collinear order may be no minimum.", "The remaining notes are on the crystal's structure and ground state.", "The crystal's relaxation began in space group Pnma with 24 atoms in the primitive cell, and didn't keep that symmetry."]}, "run_times": {"this_calculation": ["r²SCAN single point with force-theorem magnetic anisotropy, stopped by an error, 3 runs (24 atoms, 32 k-points, spin-polarised): 2.0 to 3.3 min each on 16 vCPUs (AMD EPYC), summing to 7.7 min."]}}